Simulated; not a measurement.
{"formula": "CuSiAsS", "space_group": "R3m", "property": "piezoelectric response", "method": {"name": "r²SCAN, from the Berry phases and stresses of strained cells, the Born charges and the vibrations at Γ, at 0 K", "program": "dft", "known_error": "In our tests of r²SCAN on three crystals like wurtzite, d₃₃ was 2 to 20% from the measured one, and a soft crystal's coefficients, or those whose electrons' and atoms' parts largely cancel, can be much further off."}, "notes": ["The coefficients are the independent ones of one domain, in Voigt's notation, with x along a and y in the plane of a and b. e is for a held strain, and d for a free crystal.", "The remaining notes are on the crystal's structure and ground state.", "r²SCAN puts Cu's and Ag's filled d levels too high, so such a compound's gap is typically 0.6 to 1.1 eV too narrow, and can close."], "caution": "Some of these results are doubtful; see the notes after them.", "values": {"largest_longitudinal_e_C_per_m2": 0.16, "largest_longitudinal_d_pC_per_N": 1.3, "largest_shear_d_pC_per_N": 2.4, "size_of_hydrostatic_d_pC_per_N": 0.4, "largest_longitudinal_g_mV_m_per_N": 12.8, "largest_thickness_coupling_k2_percent": 0.1, "largest_shear_thickness_coupling_k2_percent": 0.3, "largest_clamped_film_e31f_C_per_m2": 0.14, "largest_harvesting_figure_GPa": 0.2, "e_C_per_m2": {"e15": -0.06, "e22": -0.12, "e31": -0.08, "e33": 0.05}, "d_pC_per_N": {"d15": -0.9, "d22": -1.1, "d31": -0.5, "d33": 0.5}, "elastic_constants_GPa": {"C11": 155, "C12": 58.2, "C13": 41.8, "C33": 170, "C44": 39.0, "C14": -12.3}}, "structure": {"cell": {"a": 3.774, "c": 18.502}, "sites": [["Cu", "3a", 0, 0, 0], ["Si", "3a", 0, 0, 0.4824], ["As", "3a", 0, 0, 0.8708], ["S", "3a", 0, 0, 0.3686]], "relaxed_in": "r²SCAN", "starting_structure": "a guess, made by putting other elements into another crystal's structure, and relaxing or resizing it with learned potentials"}, "ground_state": {"method": "r²SCAN", "program": "dft", "energy_above_hull_meV_per_atom": 0, "magnetic_order": "none"}, "notes_on_the_results": {"notes": ["The longitudinal e is largest in size along (x, y, z) = (0.00, 0.94, 0.34), at −0.16 C/m². Of that, −0.59 comes from the electrons with the atoms held, and +0.43 from the atoms' shifts, to which the vibration at 369 cm⁻¹ (74% Si and 25% As, by kinetic energy) gives +0.33.", "A plate's most nearly longitudinal thickness vibration has a coupling k² of up to 0.1%, with the plate's normal along (x, y, z) = (0.00, 0.93, 0.36). Along it, the static permittivity with the cell held is 11.6, and the stiffness against stretching is 161 GPa. A shear thickness vibration's k² is up to 0.3%, with the normal along a.", "In a film that its substrate holds in the plane, the transverse coefficient e₃₁,f, which is the charge on its faces for a stretch in the plane, is up to 0.14 C/m² in size, with the film's normal along (x, y, z) = (0.00, −0.91, 0.42). The harvesting figure e₃₁,f²/ε is up to 0.2 GPa, with the normal along (x, y, z) = (0.00, −0.90, 0.43), where the film's relative permittivity is 11.6.", "In size, the largest longitudinal d is 1.3 pC/N, along (x, y, z) = (0.00, 0.96, 0.29). The largest voltage coefficient g of a plate with electrodes on its faces, which is d over the free crystal's permittivity, both along its normal, is 12.8 mV m/N, along (x, y, z) = (0.00, 0.96, 0.29). The largest shear coefficient of any cut is 2.4 pC/N in size, with the field along a, and the shear in a plane that contains the field. The hydrostatic coefficient, which is the polarisation that an equal pressure on all sides gives, is 0.4 pC/N in size. For a field along the polar axis, in whichever sense gives the larger result, the least of the three principal strain coefficients is −0.5 pC/N. That is no further from zero than its error of 0.8 pC/N, so its sign isn't settled.", "The electrons' and the atoms' parts largely cancel, so e and the figures that follow from it are rough."]}, "run_times": {"this_property": ["r²SCAN DFPT Γ-point phonons, permittivity and Born charges with their ground state (4 atoms, 500 k-points, 2,048-point k-mesh for the field's response in a reduced basis): 92 s on 16 vCPUs (AMD EPYC).", "r²SCAN single point with Berry-phase polarisation, 5 runs (4 atoms, 12×12×12 k-mesh): 28 to 55 s each on 4 vCPUs (AMD EPYC), summing to 3.8 min.", "Together these used 40 vCPU-minutes."]}}